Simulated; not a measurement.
{"formula": "MnGeP2", "space_group": "I-42d", "property": "the gap in a hybrid made for molecules, with unscreened exchange at long range", "method": {"name": "a long-range corrected hybrid, starting from the crystal as relaxed in r²SCAN", "program": "dft", "settings": {"hybrid": "LC-wPBE"}, "run_in": "LC-ωPBE", "as_run": ["The DFT code calculated the crystal as relaxed in r²SCAN, with no atom moved and in its magnetic order, in LC-ωPBE, which has no exact exchange at short range and 100% at long range, on PBE."], "in_general": "CAM-B3LYP (Yanai et al., 2004) and LC-ωPBE (Vydrov and Scuseria, 2006) lack a crystal's screening. Spin–orbit coupling and zero-point motion are left out. Allowing for those, in our tests CAM-B3LYP's gaps were 1 to 3 eV too wide in semiconductors and main-group oxides, and LC-ωPBE's 4 to 5, reaching 5 and 7 with partly filled d shells. CAM-B3LYP was within about 1 eV in alkali halides and alkaline-earth fluorides. The DFT code gives the levels and the moments. Our own scripts find the band edges, taking levels between the k-mesh's points from a like hybrid of shorter range."}, "notes": ["The DFT code calculated the crystal as relaxed in r²SCAN, with no atom moved and in its magnetic order, in LC-ωPBE, which has no exact exchange at short range and 100% at long range, on PBE."], "structure": {"cell": {"a": 5.578, "c": 10.585}, "sites": [["Mn", "4a", 0, 0, 0], ["Ge", "4b", 0, 0, 0.5], ["P", "8d", 0.2631, 0.25, 0.125]], "relaxed_in": "r²SCAN", "starting_structure": "a calculated one from the Alexandria database"}, "values": {"band_gap_by_LC-ωPBE_in_eV": 6.36}, "notes_on_the_results": {"notes": ["Band gap (LC-ωPBE): 6.36 eV, indirect, from Γ to the zone-boundary point k = (0, 0, 1). The least direct gap is 6.78 eV, at Γ. r²SCAN's own gap is 1.11 eV, and its least direct gap is 1.41 eV. Here k is in the reciprocal axes of the conventional cell.", "Moments in LC-ωPBE: Mn 4.14 (3.91 before) μB, with a net moment of 0.00 μB per formula unit."]}, "run_times": {"this_calculation": ["LC-ωPBE single point (8 atoms, 75 k-points, spin-polarised): 61 s on 16 vCPUs (AMD EPYC).", "The DFT code, double-range-separated hybrid single point with band energies (8 atoms, 75 k-points, bands at 6 k-points, spin-polarised): 1.7 min on 16 vCPUs (AMD EPYC).", "Together these used 44 vCPU-minutes."]}}